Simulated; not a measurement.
{"formula": "GaAl7N8", "space_group": "Cm", "property": "a dopant's or impurity's charge states, levels and formation energy", "of": {"defect": "Au on Al's site", "site": ["Al", "2a", 0.5827, 0, 0.666]}, "series": ["Guests on Al's site in GaAl7N8 (Cm)", "Au on Al's site in different crystals"], "results": {"r²SCAN": {"method": {"name": "r²SCAN supercell at one k-point, searched from several starting structures in PBEsol, corrected for its size, and set against HSE06's band edges, with the energies of the states that are stable or nearly so from a larger supercell of 128 atoms", "program": "VASP 6.6.1 for the supercells and the alignment of the band edges, and our DFT code for the host's permittivities, gap in HSE06 and competing phases, with our own scripts for the search, the relaxations and the size correction", "known_error": "As it's run here, against 33 measured levels of 4d and 5d metals on a site (21 in Si or Ge), this method was 0.18 eV off on average, or 14% of the gap (35% at worst), and mostly too high, where guessing mid-gap is 26% off. Any that it didn't find in the gap (5) count as at its edge. That passed our mark. The tests of the method as it's run here weren't blind: the calculation, and our rules for which values count, were refined after results on those cases had been seen, though nothing was fitted to them. Formation energies were checked only for 8 interstitial 3d metals in Si, and were 0.43 eV (16%) from measured ones on average, and mostly too low.", "formation_energies": "They are VASP's, all lowered by 0.04 eV, which is our DFT code's difference from it on single points at a charge of −1, each with its own elements. That is because VASP's PAW files here are lighter."}, "values": {"host_band_gap_in_HSE06_eV": 5.23, "stable_charges": [2, 1, 0, -1, -2], "transition_levels": [{"charges": "+2/+1", "above_valence_band_eV": 0.21, "below_conduction_band_eV": 5.02}, {"charges": "+1/0", "above_valence_band_eV": 1.29, "below_conduction_band_eV": 3.94}, {"charges": "0/-1", "above_valence_band_eV": 2.14, "below_conduction_band_eV": 3.09}, {"charges": "-1/-2", "above_valence_band_eV": 2.9, "below_conduction_band_eV": 2.33}], "formation_energy_with_fermi_level_at_valence_band_top_eV": {"+2": 5.01, "+1": 5.22, "0": 6.51, "-1": 8.65, "-2": 11.55, "-3": 17.68}, "formation_energy_with_fermi_level_in_mid_gap_eV": 6.03, "growth_for_these_energies": {"favours_the_defect": "most", "chemical_potentials_from_elements_at_0_K_eV": {"Au": -0.17, "Al": -2.23}, "in_equilibrium_with": ["N₂ gas at 1000 K and 1 bar", "solid AuGa from the Materials Project", "solid GaN from the Materials Project", "solid AlN from the Materials Project"]}, "unpaired_electrons": {"+2": 2, "+1": 3, "0": 2, "-1": 1, "-2": 0}, "capture_of_a_carrier": {"charge_before": -2, "captures": "hole", "zero_phonon_line_eV": 2.9, "relaxation_energy_eV": 0.53, "mean_phonon_energy_meV": 70, "huang_rhys_factor": null, "classical_barrier_to_nonradiative_capture_eV": 2.62, "emission_peak_if_radiative_eV": 2.36, "emission_width_at_300_K_eV": 0.49}}, "bader_charges": {"method": "Bader's partition of r²SCAN's density in our DFT code, on VASP's structures and spins, in units of e. They are usually much smaller than formal charges.", "by_the_cell's_charge": {"+2": {"guest": 0.8, "atom_that_it_replaces": 2.5, "nearest_neighbours": [{"element": "N", "count": 4, "mean_charge": -1.77, "in_the_perfect_crystal": -2.45}]}, "+1": {"guest": 0.67, "atom_that_it_replaces": 2.5, "nearest_neighbours": [{"element": "N", "count": 4, "mean_charge": -1.87, "in_the_perfect_crystal": -2.45}]}, "0": {"guest": 0.52, "atom_that_it_replaces": 2.5, "nearest_neighbours": [{"element": "N", "count": 4, "mean_charge": -2.0, "in_the_perfect_crystal": -2.45}]}, "−1": {"guest": 0.32, "atom_that_it_replaces": 2.5, "nearest_neighbours": [{"element": "N", "count": 4, "mean_charge": -2.12, "in_the_perfect_crystal": -2.45}]}, "−2": {"guest": 0.02, "atom_that_it_replaces": 2.5, "nearest_neighbours": [{"element": "N", "count": 4, "in_the_perfect_crystal": -2.45}]}}}, "second_code": {"method": "Our DFT code repeated the stable states in r²SCAN as single points on VASP's structures and spins, with its own PAW files and its own energies of the elements. It then searched each for a lower electronic state, with the spin free and the atoms held. The structures, the band edges, any change in a larger supercell and any hydrogen-like estimate are taken from the first calculation, so those aren't checked.", "levels_above_valence_band": {"(+2/+1)": {"VASP_eV": 0.21, "dft_eV": 0.22, "difference_as_percent_of_the_gap": 0.2}, "(+1/0)": {"VASP_eV": 1.29, "dft_eV": 1.29, "difference_as_percent_of_the_gap": 0.1}, "(0/−1)": {"VASP_eV": 2.14, "dft_eV": 2.13, "difference_as_percent_of_the_gap": -0.2}, "(−1/−2)": {"VASP_eV": 2.9, "dft_eV": 2.9, "difference_as_percent_of_the_gap": 0.0}}, "formation_energy_from_the_elements_in_mid_gap": {"VASP_eV": 8.13, "dft_eV": 8.09, "difference_as_percent": -0.5}, "search_by_charge": {"+2": "It found no state more than 0.05 eV lower.", "+1": "It found no state more than 0.05 eV lower.", "0": "It found no state more than 0.05 eV lower.", "−1": "It found no state more than 0.05 eV lower.", "−2": "It found no state more than 0.05 eV lower."}}, "g0w0": {"method": "Our DFT code ran G₀W₀ from r²SCAN, without spin–orbit coupling, on the host's own cell, with a k-mesh of 3×3×3, and on the defect's closed shells, with the supercell's 64 sites and one k-point. A closed shell's quasiparticle gives the level with the atoms held, and our own code corrects that for the cell's size, taking its charge as a point. VASP's energy of the relaxation that follows is added where an electron leaves, and subtracted where one arrives. A level that takes several electrons at once is the mean of its steps. These levels weren't converged in the cell's size or checked against measurements, and a d or f level can depend strongly on the functional from which G₀W₀ starts.", "host's_gap_eV": 5.96, "levels": {"(−1/−2)": {"r²SCAN's_level_as_percent_of_HSE06's_gap": 55, "G₀W₀'s_level_above_its_valence_band_eV": 3.04, "as_percent_of_its_gap": 51, "steps": [{"from_charge": -2, "to_charge": -1, "G₀W₀'s_level_with_the_atoms_held_eV": 2.45, "r²SCAN's_relaxation_energy_eV": 0.53, "change_in_a_larger_supercell_eV": 0.05}]}}}}, "HSE06": {"method": {"name": "HSE06 supercell at one k-point, with the atoms relaxed from where r²SCAN left them after a search in PBEsol, and corrected for its size, with r²SCAN's changes of energy in a larger supercell of 128 atoms", "program": "Our DFT code, after the semilocal runs in VASP 6.6.1, with our own scripts for the search, the relaxations and the size correction", "known_error": "As it's run here, against 33 measured levels of 4d and 5d metals on a site (21 in Si or Ge), this method was 0.12 eV off on average, or 10% of the gap (32% at worst), and mostly too high, where guessing mid-gap is 26% off. Any that it didn't find in the gap (6) count as at its edge. That passed our mark. The tests of the method as it's run here weren't blind: the calculation, and our rules for which values count, were refined after results on those cases had been seen, though nothing was fitted to them."}, "values": {"host_band_gap_eV": 5.23, "stable_charges": [1, 0, -1, -2], "transition_levels": [{"charges": "+1/0", "above_valence_band_eV": 1.05, "below_conduction_band_eV": 4.18}, {"charges": "0/-1", "above_valence_band_eV": 1.89, "below_conduction_band_eV": 3.34}, {"charges": "-1/-2", "above_valence_band_eV": 2.72, "below_conduction_band_eV": 2.51}], "capture_of_a_carrier": {"charge_before": -2, "captures": "hole", "zero_phonon_line_eV": 2.72, "relaxation_energy_eV": 0.58, "mean_phonon_energy_meV": 72, "huang_rhys_factor": null, "classical_barrier_to_nonradiative_capture_eV": 1.97, "emission_peak_if_radiative_eV": 2.14, "emission_width_at_300_K_eV": 0.51}}}, "DD-RSH-CAM": {"method": {"name": "DD-RSH-CAM supercell at one k-point, with the atoms relaxed from where r²SCAN left them after a search in PBEsol, and corrected for its size, with r²SCAN's changes of energy in a larger supercell of 128 atoms", "program": "Our DFT code, after the semilocal runs in VASP 6.6.1, with our own scripts for the search, the relaxations and the size correction", "known_error": "As it's run here, against 31 measured levels of 4d and 5d metals on a site (21 in Si or Ge), this method was 0.17 eV off on average, or 13% of the gap (32% at worst), and mostly too high, where guessing mid-gap is 25% off. Any that it didn't find in the gap (6) count as at its edge. That passed our mark. It gave no value for 2 more. The tests of the method as it's run here weren't blind: the calculation, and our rules for which values count, were refined after results on those cases had been seen, though nothing was fitted to them."}, "values": {"host_band_gap_eV": 5.99, "stable_charges": [4, 1, 0, -1, -2], "further_charges_may_be_stable": true, "transition_levels": [{"charges": "+4/+1", "above_valence_band_eV": 0.25, "below_conduction_band_eV": 5.74}, {"charges": "+1/0", "above_valence_band_eV": 1.64, "below_conduction_band_eV": 4.35}, {"charges": "0/-1", "above_valence_band_eV": 2.42, "below_conduction_band_eV": 3.57}, {"charges": "-1/-2", "above_valence_band_eV": 3.21, "below_conduction_band_eV": 2.78}], "capture_of_a_carrier": {"charge_before": -2, "captures": "hole", "zero_phonon_line_eV": 3.21, "relaxation_energy_eV": 0.61, "mean_phonon_energy_meV": 72, "huang_rhys_factor": 8.4, "classical_barrier_to_nonradiative_capture_eV": 2.79, "emission_peak_if_radiative_eV": 2.6, "emission_width_at_300_K_eV": 0.52}}}}, "formation_energy_from_the_elements_in_mid_gap": {"about": "The guest comes from its element at 0 K, and any atom that it replaces returns to its own, so no compound limits their chemical potentials. The Fermi level is in the middle of HSE06's gap, and each method has its own lowest charge there. The elements have r²SCAN's structures and magnetic orders in each method, but for weak moments and moves worth under 0.05 eV, and any change that r²SCAN found in a larger supercell is added in each. Unless it's noted otherwise, the r²SCAN and rev-vdW-DF2 values are VASP's, shifted by our DFT code's difference from it on single points in r²SCAN. The HSE06 value comes from the same code and supercells as its levels, with no dispersion forces. The rev-vdW-DF2 value comes from single points in VASP on r²SCAN's structures and spins, at each charge within 0.5 eV of the lowest in r²SCAN. HSE06's and rev-vdW-DF2's formation energies haven't been checked against measurements.", "r²SCAN": {"program": "VASP, shifted towards our DFT code", "charge": -1, "energy_eV": 8.09}, "HSE06": {"program": "our DFT code", "charge": -1, "energy_eV": 8.03, "by_charge_with_fermi_level_at_valence_band_top_eV": {"+1": 7.7, "0": 8.76, "−1": 10.65, "−2": 13.37}}, "rev-vdW-DF2": {"program": "VASP, shifted towards our DFT code", "charge": -1, "energy_eV": 7.78}, "agreement": {"on_the_sign": "they agree", "spread_eV": 0.31, "spread_as_percent_of_the_mean_size": 4}}, "explaining_quantities": {"about": "These are for the first supercell, and the charges that came out stable, except those whose energy is only an estimate. Each functional relaxes from the last one's structure, and stops once it's predicted to gain under 8 meV more (16 in r²SCAN, after its first step), so distances may be a few hundredths of an Å off its own minimum, or still the last one's. One k-point can split bonds that should be equal, by as much as 6% for a soft centre in a narrow gap, and so a splitting of that size doesn't show a real distortion. A guest's move off its site may be false too. Orbitals are Kohn–Sham ones at the supercell's one k-point, which misses the band edges, and count from that functional's own valence-band top with no correction for the cell's charge, so they aren't transition levels. The nearest atoms needn't all be bonded.", "host_band_edges_on_r²SCAN's_structure_with_the_mean_potentials_aligned": {"r²SCAN": {"valence_band_top_eV": 0.0, "conduction_band_bottom_eV": 4.48}, "HSE06": {"valence_band_top_eV": -0.63, "conduction_band_bottom_eV": 4.59}}, "host_static_permittivity_in_r²SCAN_principal_values": [8.0, 8.0, 9.3], "r²SCAN": {"moments_and_shares": "within VASP's atomic spheres", "nearest_atoms_of_the_replaced_atom_Å": {"N": [1.89, 1.89, 1.89, 1.91]}, "by_charge": {"+2": {"nearest_atoms_Å": {"N": [2.06, 2.08, 2.11, 2.12]}, "guest_off_its_site_Å": 0.02, "largest_move_of_a_host_atom_Å": 0.22, "the_cell's_moment_μB": 2, "moment_on_the_guest_μB": 0.48, "highest_filled_orbital": {"eV": -0.18, "percent_on_the_guest": 24}, "lowest_empty_orbital": {"eV": 0.21, "percent_on_the_guest": 32}}, "+1": {"nearest_atoms_Å": {"N": [2.13, 2.13, 2.13, 2.13]}, "guest_off_its_site_Å": 0.03, "largest_move_of_a_host_atom_Å": 0.25, "the_cell's_moment_μB": 3, "moment_on_the_guest_μB": 0.75, "highest_filled_orbital": {"eV": 0.12, "percent_on_the_guest": 29}, "lowest_empty_orbital": {"eV": 0.98, "percent_on_the_guest": 40}}, "0": {"nearest_atoms_Å": {"N": [2.14, 2.16, 2.17, 2.18]}, "guest_off_its_site_Å": 0.04, "largest_move_of_a_host_atom_Å": 0.29, "the_cell's_moment_μB": 2, "moment_on_the_guest_μB": 0.57, "highest_filled_orbital": {"eV": 0.88, "percent_on_the_guest": 41}, "lowest_empty_orbital": {"eV": 1.31, "percent_on_the_guest": 42}}, "-1": {"nearest_atoms_Å": {"N": [2.17, 2.19, 2.25]}, "guest_off_its_site_Å": 0.05, "largest_move_of_a_host_atom_Å": 0.33, "the_cell's_moment_μB": 1, "moment_on_the_guest_μB": 0.34, "highest_filled_orbital": {"eV": 1.26, "percent_on_the_guest": 43}, "lowest_empty_orbital": {"eV": 1.66, "percent_on_the_guest": 48}}, "-2": {"nearest_atoms_Å": {"N": [2.21, 2.24, 2.31, 2.33]}, "guest_off_its_site_Å": 0.24, "largest_move_of_a_host_atom_Å": 0.52, "the_cell's_moment_μB": 0, "highest_filled_orbital": {"eV": 1.51, "percent_on_the_guest": 48}, "lowest_empty_orbital": {"eV": 5.18, "percent_on_the_guest": 16}}}}, "HSE06": {"moments_and_shares": "Hirshfeld's and Voronoi's, in our DFT code", "nearest_atoms_of_the_replaced_atom_Å": {"N": [1.89, 1.89, 1.89, 1.91]}, "by_charge": {"+1": {"nearest_atoms_Å": {"N": [2.11, 2.11, 2.11, 2.12]}, "guest_off_its_site_Å": 0.02, "largest_move_of_a_host_atom_Å": 0.22, "the_cell's_moment_μB": 3, "moment_on_the_guest_μB": 0.86, "highest_filled_orbital": {"eV": 0.05, "percent_on_the_guest": 19}, "lowest_empty_orbital": {"eV": 1.77, "percent_on_the_guest": 28}}, "0": {"nearest_atoms_Å": {"N": [2.12, 2.13, 2.16, 2.16]}, "guest_off_its_site_Å": 0.08, "largest_move_of_a_host_atom_Å": 0.3, "the_cell's_moment_μB": 2, "moment_on_the_guest_μB": 0.65, "highest_filled_orbital": {"eV": 0.85, "percent_on_the_guest": 27}, "lowest_empty_orbital": {"eV": 2.13, "percent_on_the_guest": 32}}, "-1": {"nearest_atoms_Å": {"N": [2.15, 2.17, 2.21, 2.23]}, "guest_off_its_site_Å": 0.03, "largest_move_of_a_host_atom_Å": 0.32, "the_cell's_moment_μB": 1, "moment_on_the_guest_μB": 0.4, "highest_filled_orbital": {"eV": 1.22, "percent_on_the_guest": 29}, "lowest_empty_orbital": {"eV": 2.55, "percent_on_the_guest": 39}}, "-2": {"nearest_atoms_Å": {"N": [2.21, 2.23, 2.28, 2.3]}, "guest_off_its_site_Å": 0.21, "largest_move_of_a_host_atom_Å": 0.49, "the_cell's_moment_μB": 0, "highest_filled_orbital": {"eV": 1.53, "percent_on_the_guest": 34}, "lowest_empty_orbital": {"eV": 6.05, "percent_on_the_guest": 9}}}}, "DD-RSH-CAM": {"moments_and_shares": "Hirshfeld's and Voronoi's, in our DFT code", "nearest_atoms_of_the_replaced_atom_Å": {"N": [1.89, 1.89, 1.89, 1.91]}, "by_charge": {"+4": {"nearest_atoms_Å": {"N": [2.04, 2.08, 2.09], "Al": [2.62]}, "guest_off_its_site_Å": 0.65, "largest_move_of_a_host_atom_Å": 2.26, "the_cell's_moment_μB": 0, "highest_filled_orbital": {"eV": 0.05, "percent_on_the_guest": 18}, "lowest_empty_orbital": {"eV": 3.76, "percent_on_the_guest": 15}}, "+1": {"nearest_atoms_Å": {"N": [2.13, 2.13, 2.13, 2.14]}, "guest_off_its_site_Å": 0.02, "largest_move_of_a_host_atom_Å": 0.24, "the_cell's_moment_μB": 3, "moment_on_the_guest_μB": 0.76, "highest_filled_orbital": {"eV": -0.07, "percent_on_the_guest": 15}, "lowest_empty_orbital": {"eV": 2.84, "percent_on_the_guest": 26}}, "0": {"nearest_atoms_Å": {"N": [2.13, 2.14, 2.18, 2.19]}, "guest_off_its_site_Å": 0.1, "largest_move_of_a_host_atom_Å": 0.32, "the_cell's_moment_μB": 2, "moment_on_the_guest_μB": 0.6, "highest_filled_orbital": {"eV": 0.92, "percent_on_the_guest": 24}, "lowest_empty_orbital": {"eV": 3.17, "percent_on_the_guest": 30}}, "-1": {"nearest_atoms_Å": {"N": [2.16, 2.17, 2.22, 2.24]}, "guest_off_its_site_Å": 0.03, "largest_move_of_a_host_atom_Å": 0.33, "the_cell's_moment_μB": 1, "moment_on_the_guest_μB": 0.39, "highest_filled_orbital": {"eV": 1.21, "percent_on_the_guest": 26}, "lowest_empty_orbital": {"eV": 3.56, "percent_on_the_guest": 38}}, "-2": {"nearest_atoms_Å": {"N": [2.23, 2.24, 2.29, 2.31]}, "guest_off_its_site_Å": 0.19, "largest_move_of_a_host_atom_Å": 0.49, "the_cell's_moment_μB": 0, "highest_filled_orbital": {"eV": 1.5, "percent_on_the_guest": 31}, "lowest_empty_orbital": {"eV": 6.9, "percent_on_the_guest": 8}}}}}, "structure": {"host": {"relaxed_in": "r²SCAN", "relaxed_by": "our DFT code", "cell": {"a": 10.019, "b": 6.231, "c": 7.364, "beta": 132.87}, "sites": [["Ga", "2a", 0, 0, 0], ["Al", "2a", 0.0854, 0, 0.6667], ["Al", "2a", 0.5012, 0, 0.0005], ["Al", "2a", 0.5827, 0, 0.666], ["Al", "4b", 0.2511, 0.2502, 0.5008], ["Al", "4b", 0.3348, 0.2494, 0.1681], ["N", "2a", 0.3109, 0, 0.0007], ["N", "2a", 0.3929, 0, 0.6667], ["N", "2a", 0.8052, 0, 1], ["N", "2a", 0.8928, 0, 0.6602], ["N", "4b", 0.0613, 0.2506, 0.5008], ["N", "4b", 0.1471, 0.2548, 0.1709]], "starting_structure": "an ordered model of a disordered alloy, made by putting other elements into a structure from the Materials Project or the Crystallography Open Database and relaxing it with the learned potential PET-OMat"}, "defect_in_r²SCAN": {"supercell_vectors_Å": [[-5.009, -6.231, -5.396], [5.009, -6.231, 5.396], [-5.01, -6.231, 5.398]], "the_16_nearest_atoms_from_the_guest_by_charge_Å": {"+2": [["N", -2.06, 0.0, 0.0], ["N", 0.58, 0.0, 2.0], ["N", 0.66, 1.74, -1.01], ["N", 0.66, -1.74, -1.01], ["N", 3.08, 0.0, -0.05], ["Ga", 2.57, 0.0, 1.82], ["Al", -2.54, 1.62, -0.94], ["Al", -2.54, 0.0, 1.87], ["Al", -2.54, -1.62, -0.94], ["Al", 2.57, -1.58, -0.93], ["Al", 2.57, 1.58, -0.93], ["Al", -0.01, 3.19, 0.02], ["Al", -0.02, 1.56, -2.78], ["Al", -0.02, -1.57, -2.78], ["Al", -0.01, -3.19, 0.02], ["Al", -0.03, 1.63, 2.75]], "+1": [["N", 0.72, -1.75, -0.98], ["N", 0.72, 1.75, -0.98], ["N", 0.66, 0.0, 2.03], ["N", -2.13, 0.0, 0.03], ["Al", -2.52, 1.6, -0.9], ["Al", -2.52, -1.61, -0.9], ["N", 3.14, 0.0, -0.02], ["Al", -2.52, 0.0, 1.88], ["Al", 0.02, 1.57, -2.73], ["Al", 0.02, -1.57, -2.73], ["Al", 0.03, -3.17, 0.04], ["Al", 0.03, 3.17, 0.04], ["Al", 2.61, -1.58, -0.89], ["Al", 2.61, 1.58, -0.89], ["Ga", 2.6, 0.0, 1.84], ["Al", 0.02, -1.61, 2.77]], "0": [["N", 0.61, -0.04, 2.06], ["N", 0.71, 1.72, -1.09], ["N", -2.17, -0.03, 0.0], ["N", 0.7, -1.76, -1.07], ["Ga", 2.52, -0.03, 1.79], ["Al", 0.02, 3.11, -0.03], ["Al", -2.53, 1.56, -0.94], ["N", 3.12, -0.02, -0.07], ["Al", -2.54, -0.03, 1.83], ["Al", 2.56, 1.55, -0.96], ["Al", -0.01, 1.56, 2.73], ["Al", -2.54, -1.61, -0.94], ["Al", 0.02, -3.16, -0.02], ["Al", 2.56, -1.59, -0.95], ["Al", -0.01, -1.62, 2.73], ["Al", 0.0, 1.55, -2.78]], "-1": [["N", -2.17, -0.02, 0.04], ["N", 0.65, -0.03, 2.09], ["N", 0.76, 1.79, -1.07], ["N", 0.77, -1.84, -1.05], ["Al", -2.48, 1.56, -0.9], ["Al", -2.48, -1.6, -0.9], ["Al", 0.07, 3.11, -0.01], ["Al", -2.5, -0.02, 1.86], ["Ga", 2.55, -0.03, 1.81], ["Al", 0.05, 1.55, -2.72], ["Al", 2.58, 1.55, -0.92], ["Al", 0.06, -1.6, -2.71], ["Al", 0.03, 1.56, 2.74], ["Al", 0.07, -3.15, -0.01], ["Al", 2.58, -1.6, -0.92], ["N", 3.17, -0.02, -0.04]], "-2": [["N", -2.21, 0.09, 0.12], ["N", 1.0, -1.75, -0.97], ["N", 0.97, 1.87, -0.95], ["N", 0.89, 0.08, 2.15], ["Al", -2.31, -1.49, -0.81], ["Al", -2.32, 1.65, -0.81], ["Al", 0.23, -1.49, -2.6], ["Al", -2.33, 0.08, 1.94], ["Al", 0.25, -3.03, 0.08], ["Al", 0.24, 1.64, -2.59], ["Al", 0.23, -1.48, 2.81], ["Al", 0.25, 3.18, 0.08], ["Al", 0.23, 1.63, 2.81], ["Al", 2.79, -1.49, -0.81], ["Al", 2.77, 1.63, -0.81], ["Ga", 2.74, 0.07, 1.88]]}}}, "notes": {"on all the methods": ["Charges from +4 to −4 were calculated, in a supercell of 64 atoms whose images lie 9.6 Å apart. There, at one mean-value k-point, away from Γ, VASP relaxed 196 defect structures with PBEsol, and then, with r²SCAN, the best at each charge that the defect held. A relaxation stops, often at its first step in the second functional, once it is predicted to gain under 4 meV more in the first or 8 meV in the second (16 after its first step), and that gain is counted. One that runs out of steps may have up to 50 meV left. The size correction (after Kumagai and Oba) uses a static permittivity of 8.0 to 9.3 by axis. Of the structures in PBEsol, 20 began from random distortions on the reported site, at charges of +2, +1, 0, −1 and −2. Where PBEsol left other forms near the best there, the lowest few were relaxed in r²SCAN too. Last, two in PBEsol began from the best structure of a nearby charge. That stage found no clearly lower state that is counted. Each of three sites of Al had its own search through the charges. The numbers here are for the site Al3, on which the defect costs least in r²SCAN, to within 0.1 eV, in mid-gap. Of the five sites that Al has, only three were calculated.", "The levels on the other sites are only for information, and are from r²SCAN's energies in the first supercell, counted from HSE06's valence-band top.", "An electron that might trap itself beside it wasn't sought.", "Only the nearest neighbours are listed, so longer bonds may be left out.", "An element's sites are numbered in the order in which the structure lists them.", "Every value leaves out spin–orbit coupling, which in r²SCAN hardly changes the host's gap. It is strong in the 5d shell of Au, so any level or spin that involves that shell is less sure.", "The host was relaxed with its symmetry kept. On a coarser k-mesh that both codes took, VASP's gap with the supercell's PAW files differs from our DFT code's in HSE06 by −0.008 eV (−0.2%), and in DD-RSH-CAM by −0.045 eV (−0.7%). The conduction-band bottom is set by our DFT code's gap, so depths below it from VASP's cells would change by as much against VASP's own.", "DD-RSH-CAM's share of exact exchange comes from the electronic permittivity in r²SCAN, and wasn't made self-consistent. Fitted to the screening in the random-phase approximation on r²SCAN's bands, its inverse range is 1.44 Å⁻¹.", "The search can still miss a lower structure. In 91 settled defects of a random sample, twelve further random starting structures at each charge that they held lowered the least energy at some Fermi level by over 0.1 eV in 11, in r²SCAN's first supercell. The median of those falls was 0.4 eV (17% of the gap), and the largest 1.9 eV. Counting unstable charges too, 27 of 424 states fell by over 0.1 eV. This record's values include no such further random structures.", "To scale any error here, 0.1 eV is 1.9% of this crystal's gap in HSE06. The tests and other runs of ours that the methods' notes cite mostly used earlier builds of the programs."], "on r²SCAN": ["Aligned by the mean electrostatic potential, HSE06's valence-band top lies 0.63 eV below r²SCAN's, and its conduction-band bottom 0.11 eV above r²SCAN's, whose gap is 4.48 eV with the supercell's settings. Unless it is said below, a deep level stays put while those edges move, so its depth changes by that edge's shift.", "With r²SCAN, VASP also relaxed the states that are stable or nearly so in a larger supercell, of 128 atoms whose images lie 11.8 Å apart, and corrected them likewise. That changed their energies by −0.01 eV at +2, +0.04 eV at +1, +0.01 eV at 0, +0.04 eV at −1 and +0.10 eV at −2. The results include those changes, while the structures and the relaxation that follows a capture are the first cell's. Any other charge takes the change of the nearest one that was repeated. Counting from the valence-band top, the first cell alone gave (+2/+1) at 0.15 eV; (+1/0) at 1.32 eV; (0/−1) at 2.11 eV; (−1/−2) at 2.84 eV.", "At a charge of 0, with two unpaired electrons and 67% of the atoms' spin on one Au and two N, it has 4 N at 2.14 to 2.18 Å, where Al had 4 N at 1.89 Å. At a charge of −1, with one unpaired electron and 67% of the atoms' spin on one Au and one N, it has 4 N at 2.17 to 2.25 Å, where Al had 4 N at 1.89 Å. At a charge of +1, with three unpaired electrons and 73% of the atoms' spin on one Au and three N, it has 4 N at 2.13 Å, where Al had 4 N at 1.89 Å. At a charge of +2, with two unpaired electrons and 82% of the atoms' spin on one Au and three N, it has 4 N at 2.06 to 2.12 Å, where Al had 4 N at 1.89 Å. At a charge of −2, it has 4 N at 2.21 to 2.33 Å, where Al had 4 N at 1.89 Å.", "These energies put the crystal 2 meV per atom above its competing phases of other formulas, which is within the functional's error, so it is taken as level with them, which narrows the chemical potentials' range or fixes them.", "At a charge of −2 the defect can capture a hole from the valence-band top, which frees 2.90 eV. The atoms then move, by 3.2 amu^½ Å in mass-weighted distance, and give 0.53 eV to phonons, so the emission peaks at 2.36 eV. Of that relaxation, 0.23 eV is the correction for the cell's size, mostly for the ions' polarisation beyond it. The motion and its forces are only those within the cell. By the forces that set off that motion, the phonons' mean energy is 70 meV. That makes the band 0.45 eV wide at half its height in the cold, and 0.49 eV at 300 K. The two states' parabolas cross 2.6 eV up, which is the classical barrier to capture without light. Any error in HSE06's gap passes into these energies. Stiff modes rule the phonons' mean energy, and far softer ones the atoms' motion, so that Huang–Rhys factor can't be trusted. This isn't the light of a transition within Au's own d or f shells, which wasn't calculated. In our tests of an earlier version of this method in GaN, emission peaks were 0.15 to 0.9 eV too low, or 4 to 26% of its gap.", "Where Au has a partly filled d or f shell, its levels are less sure, since r²SCAN misplaces such a shell. That near the valence-band top, and at so high a charge, (+2/+1) may not lie in the gap at all, given the error of the correction for the cell's size.", "These numbers aren't settled, and are only for information. With the Fermi level at the valence-band top, the formation energy came out at 5.53 eV at a charge of +3.", "With the Fermi level at the valence-band top, the formation energy is 6.66 eV at a charge of +4 and 23.45 eV at −4. By these runs those charges are never stable, and in a larger cell the defect may not keep them.", "N₂ is taken as no richer than at 1000 K and 1 bar, and all else is at 0 K.", "The size correction reaches 1.6 eV in the first supercell, so the energy at a charge of −3 is less sure. The level (+2/+1) lies inside r²SCAN's own valence band, and would leave the gap if it moved with that edge to HSE06's. HSE06 often makes so wide a gap too narrow, by a few tenths of an eV or, in the widest, by over 2 eV, so levels may lie further from one edge or both than is given, and one just inside the true gap may be missed. The edges' error also passes into the formation energies of charged states, and of those with a shallow or localised carrier.", "The chemical potentials rest on energies at 0 K in r²SCAN, by our DFT code, of the elements, the host and any competing phases, each relaxed within its symmetry and searched for lower magnetic states in small cells. Those phases were picked from lists of known and predicted crystals by earlier calculations and learned potentials' estimates, so one may have been missed. Unmeasured cells that seem to be only the host with a little of the guest weren't counted."], "on HSE06": ["Our DFT code then relaxed the perfect cell and nine of the defect's structures in HSE06, on the same lattice. The perfect cell's atoms moved by up to 0.01 Å, which gained 0.01 eV, and the defect's structures were given the same moves beforehand. The valence-band top and the gap of 5.23 eV are HSE06's by our DFT code for the crystal's own cell, whose atoms were relaxed likewise, but on a k-mesh and with its symmetry kept. That hardly changed the gap.", "At each structure's end our DFT code searched for a lower electronic state, with the net spin free. The atoms were held in that search, so it can miss a state that is lower only once they have moved. For the states that count it found none more than 0.03 eV lower.", "With r²SCAN, VASP also relaxed the states that are stable or nearly so in a larger supercell, of 128 atoms whose images lie 11.8 Å apart, and corrected them likewise. That changed their energies by −0.01 eV at +2, +0.04 eV at +1, +0.01 eV at 0, +0.04 eV at −1 and +0.10 eV at −2. HSE06 wasn't run in that cell, and its energies at those charges are given the same changes. Any other charge takes the change of the nearest one that was repeated.", "As the Fermi level rises through the gap, the defect's charge goes from +1 to 0, then −1, then −2. (+1/0) lies 1.05 eV above the valence-band top and 4.18 eV below the conduction-band bottom. (0/−1) lies 1.89 eV above the valence-band top and 3.34 eV below the conduction-band bottom. (−1/−2) lies 2.72 eV above the valence-band top and 2.51 eV below the conduction-band bottom.", "Counting from the valence-band top, the study from r²SCAN's energies, in the same gap, has (+2/+1) at 0.21 eV; (+1/0) at 1.29 eV; (0/−1) at 2.14 eV; (−1/−2) at 2.90 eV.", "At a charge of 0, with two unpaired electrons and 64% of the atoms' spin on one Au and two N, it has 4 N at 2.12 to 2.16 Å, where Al had 4 N at 1.90 Å. At a charge of +1, with three unpaired electrons and 80% of the atoms' spin on one Au and four N, it has 4 N at 2.11 Å, where Al had 4 N at 1.90 Å. At a charge of −2, it has 4 N at 2.21 to 2.30 Å, where Al had 4 N at 1.90 Å.", "The defect's own relaxation in HSE06 gained 0.12 eV at +4, 0.07 eV at +3, 0.04 eV at +2, 0.02 eV at +1, 0.03 eV at 0, 0.02 eV at −1, 0.02 eV at −2, 0.02 eV at −3 and 0.02 eV at −4.", "At a charge of −2 the defect can capture a hole from the valence-band top, which frees 2.72 eV. The atoms then move, by 3.0 amu^½ Å in mass-weighted distance, and give 0.58 eV to phonons, so the emission peaks at 2.14 eV. Of that relaxation, 0.25 eV is the correction for the cell's size, mostly for the ions' polarisation beyond it. The motion and its forces are only those within the cell. By the forces that set off that motion, the phonons' mean energy is 72 meV. That makes the band 0.48 eV wide at half its height in the cold, and 0.51 eV at 300 K. The two states' parabolas cross 2.0 eV up, which is the classical barrier to capture without light. Any error in HSE06's gap passes into these energies. Stiff modes rule the phonons' mean energy, and far softer ones the atoms' motion, so that Huang–Rhys factor can't be trusted. This isn't the light of a transition within Au's own d or f shells, which wasn't calculated. This hybrid's light, as it's calculated here, wasn't checked against measurement.", "Where Au has a partly filled d or f shell, its levels are less sure, since its starting structures and spins come from semilocal functionals, and a hybrid too can misplace such a shell.", "HSE06 often makes so wide a gap too narrow, by a few tenths of an eV or, in the widest, by over 2 eV, so levels may lie further from one edge or both than is given, and one just inside the true gap may be missed.", "The search can miss holes that are trapped on separate anions, and the hybrid was given a further start for them only where its notes say so, on one choice of atoms. So a state with several holes may lie lower than any here, by some tenths of an eV or more, which would move or add levels on the valence band's side."], "on DD-RSH-CAM": ["Our DFT code then relaxed the perfect cell and nine of the defect's structures in DD-RSH-CAM, on the same lattice. The perfect cell's atoms moved by up to 0.01 Å, which gained 0.00 eV, and the defect's structures were given the same moves beforehand. The valence-band top and the gap of 5.99 eV are DD-RSH-CAM's by our DFT code for the crystal's own cell, whose atoms were relaxed likewise, but on a k-mesh and with its symmetry kept. That hardly changed the gap. DD-RSH-CAM's share of exact exchange falls from 100% at short range to 23% at long range, which is the inverse of the crystal's electronic permittivity, and is half way between at 0.3 Å.", "At each structure's end our DFT code searched for a lower electronic state, with the net spin free. The atoms were held in that search, so it can miss a state that is lower only once they have moved. For the states that count it found none more than 0.03 eV lower.", "With r²SCAN, VASP also relaxed the states that are stable or nearly so in a larger supercell, of 128 atoms whose images lie 11.8 Å apart, and corrected them likewise. That changed their energies by −0.01 eV at +2, +0.04 eV at +1, +0.01 eV at 0, +0.04 eV at −1 and +0.10 eV at −2. DD-RSH-CAM wasn't run in that cell, and its energies at those charges are given the same changes. Any other charge takes the change of the nearest one that was repeated.", "As the Fermi level rises through the gap, the defect's charge goes from +4 to +1, then 0, then −1, then −2. (+4/+1) lies 0.25 eV above the valence-band top and 5.74 eV below the conduction-band bottom. It takes more than one electron at once (negative U), and there the charge +3 lies 1.03 eV higher and +2 lies 0.05 eV higher. (+1/0) lies 1.64 eV above the valence-band top and 4.35 eV below the conduction-band bottom. (0/−1) lies 2.42 eV above the valence-band top and 3.57 eV below the conduction-band bottom. (−1/−2) lies 3.21 eV above the valence-band top and 2.78 eV below the conduction-band bottom.", "Counting from the valence-band top, the study from r²SCAN's energies, in HSE06's gap of 5.2 eV, has (+2/+1) at 0.21 eV; (+1/0) at 1.29 eV; (0/−1) at 2.14 eV; (−1/−2) at 2.90 eV. That puts (+2/+1) 5.02 eV, (+1/0) 3.94 eV, (0/−1) 3.09 eV and (−1/−2) 2.33 eV below HSE06's conduction-band bottom.", "At a charge of 0, with two unpaired electrons and 66% of the atoms' spin on one Au and two N, it has 4 N at 2.13 to 2.19 Å, where Al had 4 N at 1.90 Å. At a charge of +1, with three unpaired electrons and 81% of the atoms' spin on one Au and four N, it has 4 N at 2.14 Å, where Al had 4 N at 1.90 Å. At a charge of −1, with one unpaired electron and 64% of the atoms' spin on one Au and one N, it has 4 N at 2.16 to 2.24 Å, where Al had 4 N at 1.90 Å. At a charge of −2, it has 4 N at 2.23 to 2.31 Å, where Al had 4 N at 1.90 Å. At a charge of +4, it has 3 N at 2.04 to 2.09 Å, where Al had 4 N at 1.90 Å (of which 1 N is now 2.75 Å away), and lies 0.6 Å off the site, and one N atom has moved 2.3 Å off its site, and two N have formed a bond of 1.12 Å.", "The defect's own relaxation in DD-RSH-CAM gained 0.32 eV at +4, 0.09 eV at +3, 0.04 eV at +2, 0.01 eV at +1, 0.04 eV at 0, 0.02 eV at −1, 0.03 eV at −2, 0.03 eV at −3 and 0.03 eV at −4.", "At a charge of −2 the defect can capture a hole from the valence-band top, which frees 3.21 eV. The atoms then move, by 2.8 amu^½ Å in mass-weighted distance, and give 0.61 eV to phonons, so the emission peaks at 2.60 eV. Of that relaxation, 0.24 eV is the correction for the cell's size, mostly for the ions' polarisation beyond it. The motion and its forces are only those within the cell. By the forces that set off that motion, the phonons' mean energy is 72 meV, and so the Huang–Rhys factor is 8.4. That makes the band 0.49 eV wide at half its height in the cold, and 0.52 eV at 300 K. The two states' parabolas cross 2.8 eV up, which is the classical barrier to capture without light. Any error in DD-RSH-CAM's gap passes into these energies. Stiff modes rule the phonons' mean energy, so the Huang–Rhys factor is a lower bound. This isn't the light of a transition within Au's own d or f shells, which wasn't calculated. This hybrid's light, as it's calculated here, wasn't checked against measurement.", "Where Au has a partly filled d or f shell, its levels are less sure, since its starting structures and spins come from semilocal functionals, and a hybrid too can misplace such a shell. That near the valence-band top, and at so high a charge, (+4/+1) may not lie in the gap at all, given the error of the correction for the cell's size.", "The search can miss holes that are trapped on separate anions, and the hybrid was given a further start for them only where its notes say so, on one choice of atoms. So a state with several holes may lie lower than any here, by some tenths of an eV or more, which would move or add levels on the valence band's side."]}, "run_times": ["HSE06 single point, with a search for lower states, in our DFT code, 2 runs (64 atoms): 99 to 498 s each on 8 vCPUs (AMD EPYC).", "HSE06 relaxation, with a search for lower states, in our DFT code, 10 runs (64 atoms): 53 to 1,097 s each on 8 vCPUs (AMD EPYC, Intel Xeon).", "HSE06 band edges of the host in our DFT code (16 atoms): 16 s on 16 vCPUs (AMD EPYC).", "HSE06 relaxation of the host's own cell in our DFT code (16 atoms): 155 s on 8 vCPUs (Intel Xeon).", "HSE06 band edges of the host in our DFT code (16 atoms): 84 s on 8 vCPUs (Intel Xeon).", "DD-RSH-CAM single point, with a search for lower states, in our DFT code, 2 runs (64 atoms): 124 to 440 s each on 8 vCPUs (AMD EPYC).", "DD-RSH-CAM relaxation, with a search for lower states, in our DFT code, 10 runs (64 atoms): 70 to 1,849 s each on 8 vCPUs (AMD EPYC, Intel Xeon).", "DD-RSH-CAM band edges of the host in our DFT code (16 atoms): 28 s on 16 vCPUs (AMD EPYC).", "DD-RSH-CAM relaxation of the host's own cell in our DFT code (16 atoms): 94 s on 8 vCPUs (AMD EPYC).", "DD-RSH-CAM band edges of the host in our DFT code (16 atoms): 79 s on 8 vCPUs (AMD EPYC).", "HSE06 single point of a reference in our DFT code, 2 runs (1 atoms): 12 to 36 s each on 8 vCPUs (AMD EPYC).", "r²SCAN single point, with a search for lower states, in our DFT code, 6 runs (64 atoms): 20 to 271 s each on 8 vCPUs (AMD EPYC, Intel Xeon).", "r²SCAN single point of a reference in our DFT code, 2 runs (1 atoms): 3 to 6 s each on 8 vCPUs (AMD EPYC, Intel Xeon).", "G₀W₀ of the host in our DFT code (16 atoms): 24 s on 16 vCPUs (AMD EPYC).", "G₀W₀ of a doped supercell in our DFT code (64 atoms): 49 s on 16 vCPUs (Intel Xeon)."]}